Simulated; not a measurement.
{"formula": "TaVRhPt", "space_group": "Pmmm", "property": "plasma frequency and Fermi velocity", "method": {"name": "r²SCAN", "program": "The DFT code and BoltzTraP2 26.3.1", "known_error": "In our tests on 28 metals, its plasma frequencies missed the measured ones by 13% in the median and were mostly too high, most of all in the magnets Fe and FeSn, at 1.7 and 2.6 times the measured."}, "notes": ["BoltzTraP2 interpolated the bands from 7224 irreducible k-points. The sums over the Fermi surface are at 300 K, without spin–orbit coupling. The plasma frequency is Drude's, unscreened. All electrons are taken to have one mean free path λ, which isn't calculated. Correlations that make electrons heavier are left out.", "These are the figures of the magnetic order that is given, and can change much with that order.", "The remaining notes are on the crystal's structure and ground state.", "r²SCAN can give a metal moments that are too large, or that the real one lacks, and can choose the wrong order."], "values": {"plasma_frequency_eV": 4.09, "rms_fermi_velocity_1e5_m_per_s": 4.14, "resistivity_times_mean_free_path_1e-16_ohm_m2": 13.3, "lowest_plasma_frequency_eV": 3.66, "highest_plasma_frequency_eV": 4.3, "resistivity_times_mean_free_path_along_best_axis_1e-16_ohm_m2": 11.8, "resistivity_times_mean_free_path_along_worst_axis_1e-16_ohm_m2": 16.6}, "structure": {"cell": {"a": 3.888, "b": 3.882, "c": 3.96}, "sites": [["Ta", "1a", 0, 0, 0], ["V", "1d", 0.5, 0, 0.5], ["Rh", "1f", 0.5, 0.5, 0], ["Pt", "1g", 0, 0.5, 0.5]], "relaxed_in": "r²SCAN", "starting_structure": "a calculated one from the Alexandria database"}, "ground_state": {"method": "r²SCAN", "program": "dft", "energy_above_hull_meV_per_atom": 10, "magnetic_order": "antiferromagnetic"}, "notes_on_the_results": {"notes": ["The plasma frequency is 4.30 eV along a, 4.29 along b and 3.66 along c, with a root mean square of 4.09. On their own k-mesh, these sums have 0.56 states per eV and atom at the Fermi level.", "The resistivity times λ is 11.8 × 10⁻¹⁶ Ω m² along a, 12.4 along b and 16.6 along c, with a harmonic mean of 13.3."]}, "run_times": {"this_property": ["r²SCAN single point with band energies, 36 runs (16 atoms, 864 k-points, spin-polarised): from 63 s (bands at 63 k-points) to 2.6 min (bands at 320 k-points) on 16 vCPUs (AMD EPYC), summing to 71 min.", "BoltzTraP2, band interpolation and Boltzmann transport, 5 runs (16 atoms, 24 bands): from 4 s (63 irreducible k-points) to 79 s (2,663 irreducible k-points) on 4 vCPUs, summing to 1.8 min.", "BoltzTraP2, band interpolation and Boltzmann transport (16 atoms, 24 bands, 7,224 irreducible k-points): 4.3 min on 32 vCPUs (AMD EPYC).", "Together these used 21 vCPU-hours."]}}